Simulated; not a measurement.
{"formula": "TlPuO3(SeO3)", "space_group": "P1", "property": "relaxed structure and formation energy", "method": {"name": "r²SCAN+U (U = 1 eV on Pu)", "program": "dft", "known_error": "On 18 oxides and halides of Np and Pu in our tests, each left out of the fit of its elements' energies, it missed measured formation enthalpies by 0.04 eV per atom on average, but, partly against estimated enthalpies, it put some halides 0.05 to 0.27 too low."}, "notes": ["A learned potential took the relaxation's first steps, and DFT finished it. No distortion of lower symmetry was looked for, except any that an order of spins or orbitals brings, so the crystal may be unstable against one.", "The values with spin–orbit coupling rest on a further run, with no atom moved and the spins started along c. All the others leave it out.", "The hull is built from a list of measured and predicted phases of these elements, in the same method. Most of those were relaxed by a learned potential and then loosely by DFT, which in a few left the potential's cell as it was.", "The energies of the metals with a U, and of O₂, F₂ and Cl₂, each have a shift that is fitted to measured formation enthalpies.", "The density takes Pu's mass number as 244.", "A label such as O1 counts that element's sites, in the structure's order.", "The formation energy is relative to hcp Tl, Pu's fitted energy, trigonal Se and O₂'s fitted energy.", "Our list of phases has no other structure of this formula, so none was compared.", "The moments on plutonium are the spins alone, without the orbital moment, which opposes the spin and is usually as large or larger. The real moments on plutonium, and their order, may be quite different, or they may vanish.", "Plutonium has no stable isotope, so this crystal is radioactive.", "Its gap is called direct or indirect in the zone of the magnetic cell, which is twice as large as the crystal's primitive cell and folds its bands.", "The formation energy isn't corrected for spin–orbit coupling.", "In our tests on NpO₂ and PuO₂, the gap in r²SCAN+U was 0.9 to 1.4 eV too narrow (against the measured gaps in McCleskey et al., J. Appl. Phys. 113, 013515, 2013).", "With spin–orbit coupling a gap in r²SCAN+U is usually too narrow, so it needn't be nearer the real one than the gap without.", "r²SCAN+U can choose the wrong magnetic order, or give one to a crystal that really has none."], "caution": "Some of these results are doubtful; see the notes after them.", "values": {"formation_energy_eV_per_atom": -1.548, "energy_above_hull_meV_per_atom": 240, "band_gap_eV": 1.64, "gap_is_direct": false, "least_direct_gap_eV": 1.67, "density_g_per_cm3": 6.18, "volume_Å3_per_atom": 18.62, "magnetic_order": "antiferromagnetic", "kind_of_order_is_decided_in_this_method": true, "net_moment_μB_per_formula_unit": 0.0, "band_gap_with_spin_orbit_eV": 1.27, "dimensions_of_bonding": 2, "is_polar": true, "nearest_neighbours_Å": {"Se–O": 1.71, "Pu–O": 1.77, "Tl–O": 2.57}, "neighbours": {"Tl": "6 O at 2.57 to 3.04 Å [1 more O at 3.50 Å]", "Pu": "6 O (3 at 1.77 to 1.87 and 3 at 2.25 to 2.36 Å) [PuO₆ octahedron, uneven bonds, angles 67 to 101°]", "Se": "3 O (1 at 1.71, 1 at 1.72 and 1 at 1.75 Å) [SeO₃ trigonal pyramid]", "O1": "1 Pu at 1.87 Å and 1 Tl at 2.57 Å", "O2 and O6": "1 Pu at 1.77 Å and 1 Tl at 3.04 Å", "O3, O4 and O5": "1 Se at 1.71 to 1.75 Å, 1 Pu at 2.25 to 2.36 Å and 1 Tl at 2.70 to 2.97 Å"}, "lowest_mixture_of_other_formulas": [{"formula": "TlSeO4", "space_group": "R-3", "share_of_atoms": 0.667, "formation_energy_eV_per_atom": -0.875, "structure_is_by_analogy": true}, {"formula": "PuO2", "space_group": "Fm-3m", "share_of_atoms": 0.333, "formation_energy_eV_per_atom": -3.613, "structure_is_from": "the Materials Project"}], "energy_above_that_mixture_meV_per_atom": 240}, "structure": {"cell": {"a": 5.223, "b": 5.947, "c": 6.344, "alpha": 121.62, "beta": 91.71, "gamma": 90.91}, "sites": [["Tl", "1a", 0, 0, 0], ["Pu", "1a", 0.5345, 0.6386, 0.3165], ["Se", "1a", 0.5441, 0.2441, 0.5611], ["O", "1a", 0.3305, 0.358, 0.0656], ["O", "1a", 0.3187, 0.6924, 0.5477], ["O", "1a", 0.3601, 1.0012, 0.3143], ["O", "1a", 0.738, 0.3576, 0.4223], ["O", "1a", 0.7371, 1.0253, 0.5921], ["O", "1a", 0.767, 0.5953, 0.1014]], "relaxed_in": "r²SCAN+U (U = 1 eV on Pu)", "before_relaxation": {"source": "a calculated one from the Alexandria database", "space_group": "P1", "cell": {"a": 5.716, "b": 5.932, "c": 6.108, "alpha": 118.42, "beta": 90.08, "gamma": 91.04}, "sites": [["Tl", "1a", 0, 0, 0], ["Pu", "1a", 0.4992, 0.6292, 0.3098], ["Se", "1a", 0.5211, 0.221, 0.5562], ["O", "1a", 0.2956, 0.3804, 0.0653], ["O", "1a", 0.311, 0.66, 0.5621], ["O", "1a", 0.3288, 0.9947, 0.3322], ["O", "1a", 0.6911, 0.322, 0.3818], ["O", "1a", 0.6962, 0.9889, 0.5805], ["O", "1a", 0.7052, 0.602, 0.0722]]}}, "notes_on_the_results": {"notes": ["The lowest orders that were compared lie within 1 meV per magnetic atom of each other, so in this method the crystal would order only below about 10 K, if at all, unless other pairs of spins couple more strongly.", "Through its 6 O, Tl shares corners with 6 Pu and 3 Se. Through its 6 O, Pu shares an edge with 1 Se, and corners with 6 Tl and 1 Se. Through its 3 O, Se shares an edge with 1 Pu, and corners with 3 Tl and 1 Pu.", "The strongest bonds, judged by their lengths, form layers, and the shortest contact between those is Tl–O at 2.97 Å.", "Occupations of the f shells' natural orbitals, out of 1 for each spin, with U = 1 eV on Pu: Pu, majority 0.99, 0.67, 0.53, 0.33, 0.30, 0.21, 0.20 and minority 0.61, 0.32, 0.26, 0.22, 0.17, 0.14, 0.01. These 5f orbitals are found without spin–orbit coupling, which would mix them, so the real states are combinations of them.", "The electrons with a U may settle in several states, and this is the lowest that a search found in this cell."]}, "run_times": {"relaxation_and_ground_state": ["The learned potential PET-OMat, first guess at the structure, which DFT may not use (9 atoms): 10 s on 4 vCPUs (AMD EPYC).", "r²SCAN+U single point, 19 runs: from 29 s (9 atoms, 36 k-points, light settings) to 2.6 min (18 atoms, 24 k-points, spin-polarised, light settings) on 4 vCPUs (Intel Xeon), summing to 23 min.", "r²SCAN+U single point, 12 runs (spin-polarised): from 18 s to 67 s (both of those: 9 atoms, 120 k-points, light settings) on 16 vCPUs, summing to 8.3 min.", "r²SCAN+U search for the lowest filling of the orbitals, 2 runs (spin-polarised, light settings): 45 s (9 atoms, 3×3×3 k-mesh) and 48 s (18 atoms, 8 k-points) on 4 vCPUs (Intel Xeon).", "r²SCAN+U relaxation, 7 runs (spin-polarised): from 69 s (9 atoms, 64 k-points, 2 steps) to 11 min (18 atoms, 36 k-points, 22 steps) on 16 vCPUs (Intel Xeon), summing to 30 min.", "r²SCAN+U single point with band energies, 4 runs (18 atoms, spin-polarised): from 69 s (24 k-points, bands at 18 k-points) to 4.2 min (126 k-points, bands at 30 k-points) on 16 vCPUs (Intel Xeon), summing to 12 min.", "r²SCAN+U+SOC single point with band energies, 2 runs (18 atoms, 24 k-points): 3.7 min (bands at 18 k-points) and 24 min (with a search for the band edges over many further k-points) on 16 vCPUs (Intel Xeon).", "Together these used 22 vCPU-hours."]}}